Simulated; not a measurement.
{"formula": "CsAuNpS3", "space_group": "Cmcm", "property": "refractive index and optical absorption", "method": {"name": "r²SCAN+rVV10 by independent particles, moved to HSE06's gap, without excitons, local fields, phonons or spin–orbit coupling", "program": "dft", "known_error": "We have no test on magnets, and in our tests on 54 other crystals with direct gaps over 1.2 eV, it missed the refractive index measured below the gap by 3% on average."}, "notes": ["Spin–orbit coupling, which is left out, splits a partly filled f shell, and may change the gap and this spectrum markedly.", "The onsets share the error of HSE06's gap. We have no test on such magnets, and in our tests on four magnetic dioxides of actinides HSE06 missed the measured gap by 0.3 eV on average.", "Coordinates of k are in the reciprocal axes of the conventional cell.", "The remaining notes are on the crystal's structure and ground state.", "A partly filled 5f shell has several states in r²SCAN, and a calculation can end in one that is up to 0.1 eV per atom above the lowest, with another gap and another ranking of the magnetic orders.", "The ground state's moments on neptunium are the spins alone, without the orbital moments that spin–orbit coupling brings. The real moments on neptunium, and their order, may be quite different, or they may vanish.", "r²SCAN puts the filled 5f levels of neptunium too high and the empty ones too low, so the real gap may be much wider than r²SCAN's.", "r²SCAN+rVV10 can choose the wrong magnetic order, or give one to a crystal that really has none."], "caution": "Some of these results are doubtful; see the notes after them.", "values": {"refractive_index_at_long_wavelengths": 2.5, "electronic_permittivity": 6.23, "refractive_index_at_589_nm": 2.94, "refractive_index_at_589_nm_by_polarisation": {"along a": 3.0, "along b": 2.4, "along c": 3.35}, "birefringence_at_long_wavelengths": 0.404, "birefringence_at_589_nm": 0.947, "abbe_number": null, "onset_of_direct_absorption_at_1_per_μm_eV": 1.98, "onset_above_band_gap_eV": 0.11, "onset_of_direct_absorption_at_10_per_μm_eV": 2.25, "direct_absorption_at_589_nm_per_μm": 2.6, "efficiency_of_an_ideal_solar_cell_0.5_μm_thick_by_direct_absorption_percent": 21.5}, "structure": {"cell": {"a": 4.076, "b": 15.258, "c": 10.354}, "sites": [["Cs", "4c", 0, 0.2588, 0.25], ["Au", "4c", 0, 0.5508, 0.25], ["Np", "4a", 0, 0, 0], ["S", "4c", 0, 0.945, 0.25], ["S", "8f", 0, 0.3825, 0.5385]], "relaxed_in": "r²SCAN+rVV10", "starting_structure": "a calculated one from the Open Quantum Materials Database"}, "ground_state": {"method": "r²SCAN+rVV10", "program": "dft", "energy_above_hull_meV_per_atom": 0, "magnetic_order": "ferromagnetic", "kind_of_order_is_decided_in_this_method": false}, "notes_on_the_results": {"notes": ["Every transition is moved up by 1.03 eV, which makes the least direct gap 1.92 eV, as in HSE06. The band gap in HSE06 is 1.87 eV, and without phonons nothing is absorbed between the two.", "The transition across r²SCAN+rVV10's least direct gap, at the zone-boundary point k = (0, 1, 0), is forbidden or nearly so: its Kane energy 2|p|²/m is under 0.01 eV. The first transition at that point whose mean Kane energy is 1 eV or more lies 1.40 eV higher.", "Some polarisation reaches 1 per μm at 1.96 eV, and at 2.27 eV all of them do, a spread of 0.31 eV. By axis, it is first reached at 1.96 eV along a, 2.27 eV along b and 2.03 eV along c.", "Up to 9 eV, the mean ε₂, smoothed by 0.1 eV, has peaks of 3.5 at 2.4 eV, 6.4 at 5.5 eV and 6.4 at 8.2 eV.", "Light of 589 nm lies above the direct gap, so the index there is the real part of a complex one, which we haven't tested and which can change fast with the wavelength. The mean index doesn't rise from 656 nm to 486, where it is 2.79 and 2.59, so it has no Abbe number.", "Sunlight (AM1.5G) offers 17.6 mA/cm² above the band gap of 1.87 eV, of which a film 500 nm thick on a mirror, with no reflection at its front, absorbs 14.9. With only the radiative loss of a perfect absorber with that gap, a film's efficiency would be 21.5%. That is as uncertain as the absorption near the edge.", "The shift exceeds the gap that it corrects, so the strength of the absorption near the edge is uncertain. Where that absorption is strong, the index is uncertain too, even at long wavelengths. In a magnet one shift for all transitions is crude, and those within an ion's own shell, which colour many such crystals, are missing. With Np, spin–orbit coupling could lower the edge by anything from almost nothing to about 1.2 eV, and no value from this spectrum is corrected for that. If p, d or f levels of Au and Np form a band edge, spin–orbit coupling mixes them, which can brighten a weak or forbidden transition, though not one that parity forbids, and can shrink the spread between polarisations. r²SCAN+rVV10 misplaces the f levels of Np, so the transitions from or to them are unreliable.", "The remaining notes are on the crystal's structure and ground state.", "The magnetic order is undecided, since the lowest states are too close to rank with confidence."]}, "run_times": {"this_property": ["HSE06 single point with band energies, 2 runs (12 atoms, 24 k-points, bands at 5 k-points, spin-polarised): 2.5 to 6.1 min each on 16 vCPUs.", "PBEsol+U single point, 2 runs (12 atoms, 10 k-points, spin-polarised): 17 to 25 s each on 4 vCPUs (Intel Xeon).", "PBEsol+U search for the lowest filling of the orbitals (12 atoms, 10 k-points, spin-polarised, light settings): 2.1 min on 4 vCPUs (Intel Xeon).", "r²SCAN+rVV10 single point with independent-particle optics, 2 runs (12 atoms, 120 k-points, spin-polarised): 69 s (1 k-point for the optics, 43 empty bands) and 5.0 min (82 empty bands, k·p interpolation between the k-points) on 16 vCPUs (Intel Xeon).", "Together these used 4.1 vCPU-hours."]}}